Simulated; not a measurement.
{"formula": "RbGaBr4", "space_group": "Pnma", "property": "electric field gradients and quadrupole couplings", "method": {"name": "r²SCAN+rVV10", "program": "dft", "known_error": "In our tests on 74 crystals, 83 quadrupole couplings of various elements lay typically 10% from the measured ones, and within 25% four times in five, though small ones can be far off."}, "notes": ["The gradients are for atoms at rest. Vzz is the tensor's principal value of largest size. A coupling is the size of eQVzz/h, for the isotope's tabulated quadrupole moment Q (Stone, IAEA, INDC(NDS)-0833, 2021). A site's number counts its element's sites in the structure's order.", "The remaining notes are on the crystal's structure and ground state.", "The gap of a halide in r²SCAN+rVV10 is typically 25 to 35% too narrow, by our tests."], "caution": "The crystal's structure or ground state is in some doubt; see the notes after the results.", "structure": {"cell": {"a": 11.349, "b": 7.413, "c": 9.95}, "sites": [["Rb", "4c", 0.1889, 0.25, 0.2968], ["Ga", "4c", 0.0676, 0.25, 0.8122], ["Br", "4c", 0.2415, 0.25, 0.9367], ["Br", "4c", 0.3988, 0.25, 0.5553], ["Br", "8d", 0.0696, 0.5015, 0.6705]], "relaxed_in": "r²SCAN+rVV10", "starting_structure": "a calculated one from the Alexandria database"}, "values": {"sites": {"Rb": {"Vzz_1e21_V_per_m2": -2.53, "asymmetry": 0.55, "isotope": "87Rb", "quadrupole_coupling_size_MHz": 8.15, "highest_NQR_line_MHz": 4.28}, "Ga": {"Vzz_1e21_V_per_m2": -0.78, "asymmetry": 0.78, "isotope": "69Ga", "quadrupole_coupling_size_MHz": 3.2, "highest_NQR_line_MHz": 1.76}, "Br1": {"Vzz_1e21_V_per_m2": 37.3, "asymmetry": 0.01, "Vzz_axis": "towards a neighbouring Ga", "isotope": "79Br", "quadrupole_coupling_size_MHz": 278, "highest_NQR_line_MHz": 139}, "Br2": {"Vzz_1e21_V_per_m2": 39.5, "asymmetry": 0.01, "Vzz_axis": "towards a neighbouring Ga", "isotope": "79Br", "quadrupole_coupling_size_MHz": 295, "highest_NQR_line_MHz": 147}, "Br3": {"Vzz_1e21_V_per_m2": 35.7, "asymmetry": 0.07, "Vzz_axis": "towards a neighbouring Ga", "isotope": "79Br", "quadrupole_coupling_size_MHz": 267, "highest_NQR_line_MHz": 133}}}, "ground_state": {"method": "r²SCAN+rVV10", "program": "dft", "energy_above_hull_meV_per_atom": 11, "magnetic_order": "none"}, "notes_on_the_results": {"notes": ["By Löwdin's projections, Br1's p orbital along the axis of Vzz holds 1.56 electrons, and the two across it 1.92 each on average; Br2's p orbital along the axis of Vzz holds 1.57 electrons, and the two across it 1.92 each on average; Br3's p orbital along the axis of Vzz holds 1.58 electrons, and the two across it 1.92 each on average. These counts move charge from anions to cations, so they compare only between sites with like neighbours, and to about 0.03 electron. In our tests such counts followed large changes of a gradient, but not always those of about 10%.", "The remaining notes are on the crystal's structure and ground state.", "The crystal's relaxation moved far from the starting structure.", "The crystal lies 11 meV per atom above another structure of this formula, one built by analogy with a form of TlGaBr₄, in space group P2_1/c."]}, "run_times": {"this_property": ["r²SCAN+rVV10 single point with electric field gradients (24 atoms, 54 k-points): 8 s on 16 vCPUs (AMD EPYC).", "r²SCAN+rVV10 single point (24 atoms, 54 k-points): 12 s on 16 vCPUs (AMD EPYC).", "Together these used 5.3 vCPU-minutes."]}}